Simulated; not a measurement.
{"formula": "In2Te2Se", "space_group": "Cc", "property": "point defect", "of": {"defect": "N on Se's site"}, "method": {"name": "r²SCAN+rVV10 supercell at one k-point, searched from several starting structures in PBEsol, corrected for its size, and set against HSE06's band edges", "program": "VASP 6.6.1, with our DFT code for the band edges and the permittivity, and pydefect 0.10.1 for the correction", "known_error": "Twenty-four acceptors' levels were 0.26 eV from measured ones on average, and mostly too deep; formation energies were 0.5 eV off for Schottky and Frenkel pairs, nearly all in halides, and a like calculation of neutral oxygen vacancies was 0.8 eV off."}, "notes": ["Charges from +3 to −1 were calculated, in a supercell of 50 atoms whose images lie 12.2 Å apart. There, at one mean-value k-point, away from Γ, VASP relaxed 16 defect structures with PBEsol, and then, with r²SCAN+rVV10, the best at each charge that the defect held. A relaxation stops, often at its first step in the second functional, once it is predicted to gain under 4 meV more in the first or 8 meV in the second, and that gain is counted. One that runs out of steps may have up to 50 meV left. The size correction (after Kumagai and Oba) uses a static permittivity of 10.8 to 15.1 by axis.", "N₂ is taken as no richer than at 1000 K and 1 bar, and all else is at 0 K.", "The remaining notes are on the crystal's structure and ground state.", "The gap in r²SCAN+rVV10 is typically 20 to 30% too narrow, by our tests.", "With spin–orbit coupling a gap in r²SCAN+rVV10 is usually too narrow, so it needn't be nearer the real one than the gap without."], "caution": "Some of these results are doubtful; see the notes after them.", "values": {"host_band_gap_eV": 1.69, "stable_charges": [2, 1, 0, -1], "transition_levels": [{"charges": "+2/+1", "above_valence_band_eV": 0.26, "below_conduction_band_eV": 1.43}, {"charges": "+1/0", "above_valence_band_eV": 0.37, "below_conduction_band_eV": 1.32}, {"charges": "0/-1", "above_valence_band_eV": 0.64, "below_conduction_band_eV": 1.04}], "formation_energy_with_fermi_level_at_valence_band_top_eV": {"+2": 3.39, "+1": 3.65, "0": 4.02, "-1": 4.66}, "formation_energy_with_fermi_level_in_mid_gap_eV": 3.82, "growth_for_these_energies": {"favours_the_defect": "most", "chemical_potentials_from_elements_at_0_K_eV": {"N": -1.03, "Se": -0.7}, "in_equilibrium_with": ["the phases into which the crystal would decompose, in its place", "N₂ gas at 1000 K and 1 bar", "solid In₂Te₃ from our own calculations", "solid In₂Se₃ (structure by analogy)", "solid In₇Te₁₀ from the Materials Project"]}, "unpaired_electrons": {"+2": 1, "+1": 0, "0": 1, "-1": 0}, "capture_of_a_carrier": {"charge_before": 0, "captures": "electron", "zero_phonon_line_eV": 1.04, "relaxation_energy_eV": 0.42, "mean_phonon_energy_meV": null, "huang_rhys_factor": null, "classical_barrier_to_nonradiative_capture_eV": null, "emission_peak_if_radiative_eV": 0.62, "emission_width_at_300_K_eV": 0.37}}, "structure": {"cell": {"a": 7.445, "b": 12.829, "c": 7.536, "beta": 109.44}, "sites": [["In", "4a", 0, 0.0895, 0], ["In", "4a", 0.046, 0.2575, 0.5094], ["Te", "4a", 0.1494, 0.2773, 0.9034], ["Te", "4a", 0.1939, 0.076, 0.3937], ["Se", "4a", 0.1397, 0.4185, 0.3629]], "relaxed_in": "r²SCAN+rVV10", "starting_structure": "a calculated one, made by putting other elements into a structure from the Materials Project or the Crystallography Open Database and relaxing it with the learned potential PET-OMat"}, "ground_state": {"method": "r²SCAN+rVV10", "program": "our DFT code", "energy_above_hull_meV_per_atom": 11, "magnetic_order": "none"}, "notes_on_the_results": {"notes": ["Aligned by the mean electrostatic potential, HSE06's valence-band top lies 0.24 eV below r²SCAN+rVV10's, and its conduction-band bottom 0.16 eV above r²SCAN+rVV10's, whose gap is 1.28 eV with the supercell's settings. These values leave out spin–orbit coupling, which narrows the ground state's gap by 0.17 eV. Unless it is said below, a deep level stays put while those edges move, so its depth changes by that edge's shift.", "At a charge of −1, it has 2 In at 2.11 Å and 1 Te at 2.22 Å, where Se had 2 In at 2.54 Å, and lies 1.0 Å off the site, and one Te atom has moved 1.0 Å towards the defect's site. At a charge of 0, with one unpaired electron and 65% of the atoms' spin on one Se and one N, it has 1 Se at 1.80 Å and 2 In at 2.16 Å, where Se had 2 In at 2.54 Å, and lies 1.2 Å off the site, and one Se atom has moved 1.9 Å towards the defect's site. At a charge of +1, it has 1 Se at 1.83 Å and 2 In at 2.12 to 2.15 Å, where Se had 2 In at 2.54 Å, and lies 1.2 Å off the site, and one Se atom has moved 1.8 Å towards the defect's site. At a charge of +2, with one unpaired electron and 76% of the atoms' spin on one N and one Se, it has 1 Se at 1.78 Å and 2 In at 2.17 to 2.21 Å, where Se had 2 In at 2.54 Å, and lies 1.4 Å off the site, and one Se atom has moved 1.7 Å towards the defect's site.", "At a charge of +3 it or the atoms near it can rearrange, but the best such structure that was found misses being stable by 0.74 eV where it comes nearest: it has 1 Se at 1.76 Å and 2 In at 2.22 Å, where Se had 2 In at 2.54 Å, and lies 1.5 Å off the site, and one Se atom has moved 1.7 Å towards the defect's site.", "These energies put the crystal 11 meV per atom above its competing phases of other formulas, which is within the functional's error, so it is taken as level with them, which narrows the chemical potentials' range or fixes them.", "At a charge of 0 the defect can capture an electron from the conduction-band bottom, which frees 1.04 eV. The atoms then rearrange, by 28.3 amu^½ Å in mass-weighted distance, and give 0.42 eV to phonons, so the emission peaks at 0.62 eV. An atom moves by 1.5 Å or more, so that distance is too long if a like site lies nearer. By the forces that set off that motion, the phonons' mean energy is 30 meV, and so the Huang–Rhys factor is 14. That makes the band 0.26 eV wide at half its height in the cold, and 0.37 eV at 300 K. The two states' parabolas cross 0.23 eV up, which is the classical barrier to capture without light. Any error in HSE06's gap passes into these energies. One pair of parabolas doesn't describe so long a move, so the phonons' energy, the Huang–Rhys factor and the barrier can't be trusted. In our tests in GaN, this method's emission peaks were 0.15 to 0.9 eV too low.", "That near the valence-band top, and at so high a charge, (+2/+1) may not lie in the gap at all, given the error of the correction for the cell's size.", "These numbers aren't settled, and are only for information. With the Fermi level at the valence-band top, the formation energy came out at 4.13 eV at a charge of +3.", "The charge +1 is stable by only 0.06 eV, which is within this method's error, so it may not be stable at all. Only the nearest neighbours are listed, so longer bonds may be left out."]}, "run_times": {"this_property": ["Our DFT code, r²SCAN single point, 2 runs (10 atoms): 18 s (3×3×3 k-mesh) and 29 s (5×5×5 k-mesh) on 4 vCPUs.", "Our DFT code, r²SCAN single point with band energies, 3 runs (10 atoms): from 8 s (3×3×3 k-mesh, bands at 5 k-points) to 52 s (3×3×3 k-mesh, bands at 76 k-points) on 4 vCPUs, summing to 79 s.", "Our DFT code, HSE06 single point with band energies (10 atoms, 60 k-points, bands at 3 k-points): 2.7 min on 32 vCPUs (Intel Xeon).", "Our DFT code, r²SCAN DFPT Γ-point phonons, permittivity and Born charges with their ground state (10 atoms, 84 k-points, 135-point k-mesh for the density and further k-points of its own for the field's response): 7.0 min on 4 vCPUs (AMD EPYC).", "pydefect, finite-size charge corrections, 22 runs: 2 to 3 s each on 4 vCPUs (AMD EPYC), summing to 52 s.", "Its runs, timed or not, include those on the perfect crystal, and any on an element, but not those behind its hull of competing phases."]}}